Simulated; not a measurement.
{"formula": "Ca3AgGe3", "space_group": "Cmcm", "property": "orbital make-up of the electronic states", "method": {"name": "r²SCAN, with Löwdin's projections of the states", "program": "our DFT code", "known_error": "In our tests on 61 crystals, our DFT code and VASP agreed within 0.05 eV on a centre and 1 point on a share nine times in ten, but another choice of orbitals often changes a share by 10 to 60% of itself, and typically moves a centre by 0.1 eV, or by 0.3 for an early metal's d and 0.7 for a metal's p."}, "notes": ["Our DFT code projects the states on free atoms' orbitals, made orthogonal by Löwdin's method, and our own script averages over energy, so counts and shares are approximate.", "A shell's centre is the mean energy of the middle 80% of its filled states, over all its element's atoms, and its marks are the means around their 10% and 90% points. Its count includes its share of the bonds, so a formally empty shell has one too.", "Energies are from the Fermi level, and states are counted down to −12 eV, or −17 for Ge 4s and Ge 4p. A shell may have gaps between its marks, so its centre is a mean and needn't be a level. Weight in a distant band can pull a mark far out, and the centre too.", "Densities of states are of both spins, and are converged to about 5%, except beside narrow peaks and in dips. Those at the Fermi level are averaged over about 0.1 eV, so beside a steep edge they take in its tail.", "The rest of the states lies in shells that aren't named, such as most elements' outer s, or in no orbital, as between the atoms. Most metals' empty p shells aren't projected on, so their neighbours' counts and shares take in part of that weight.", "The empty d shell of Ca is projected on for the shares, and not for the counts.", "The d shell of Ca is wide enough to take in part of the neighbours' states, so its weight at the Fermi level can be too high."], "structure": {"cell": {"a": 4.344, "b": 10.742, "c": 14.134}, "sites": [["Ca", "4c", 0, 0.015, 0.25], ["Ca", "8f", 0, 0.296, 0.1022], ["Ag", "4a", 0, 0, 0], ["Ge", "4c", 0, 0.7257, 0.25], ["Ge", "8f", 0, 0.4123, 0.5996]], "relaxed_in": "r²SCAN", "starting_structure": "a calculated one from the Alexandria database"}, "values": {"filled_shells": {"Ag 4d": {"electrons_per_atom": 9.8, "centre_eV": -5.04, "lower_mark_eV": -5.4, "upper_mark_eV": -4.4}, "Ge 4s": {"electrons_per_atom": 1.6, "centre_eV": -8.19, "lower_mark_eV": -10.1, "upper_mark_eV": -3.7}, "Ge 4p": {"electrons_per_atom": 3.7, "centre_eV": -2.11, "lower_mark_eV": -5.5, "upper_mark_eV": -0.6}}, "states_at_the_fermi_level_per_eV_per_atom": 0.15, "mean_states_per_eV_per_atom_in_ranges_from_the_fermi_level": {"−1.5 to 0 eV": 0.53, "−0.3 to 0 eV": 0.23, "0 to 0.3 eV": 0.14, "0 to 1.5 eV": 0.4}, "shares_at_the_fermi_level_percent": {"Ge 4p": 55, "Ca 3d": 30, "Ag 4d": 5, "Ge 4s": 4, "the rest": 6}, "states_at_the_fermi_level_per_eV_per_atom_of_its_element": {"Ca 3d": 0.11, "Ag 4d": 0.052, "Ge 4s": 0.013, "Ge 4p": 0.19}}, "ground_state": {"method": "r²SCAN", "program": "our DFT code", "energy_above_hull_meV_per_atom": 41, "magnetic_order": "none"}, "notes_on_the_results": {"notes": ["Within 1.5 eV of the Fermi level the density of states, per eV and atom and averaged over about 0.1 eV, is highest (0.75) at −0.90 eV. It stays above half of that from −2.78 to −0.28 eV, which reaches beyond those 1.5 eV. Within 1.5 eV of the Fermi level it is lowest (0.14) at +0.15 eV."]}, "run_times": {"this_property": ["Our DFT code, r²SCAN single point with density of states, 2 runs (14 atoms, 243 k-points, 1,280-point k-mesh for the density of states): 96 to 98 s each on 16 vCPUs (Intel Xeon).", "Of these, the runs added for the analysis of the shells (methods run: r²SCAN) used 26 vCPU-minutes.", "Of these, the runs added for the analysis of the Fermi level (methods run: r²SCAN) used 26 vCPU-minutes.", "A calculation may also rest on runs that weren't added for it."]}}